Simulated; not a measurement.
{"formula": "UScPo3", "space_group": "Cmcm", "property": "relaxed structure and formation energy", "method": {"name": "r²SCAN+rVV10", "program": "dft", "known_error": "On compounds of Pa to Cm in our tests, with or without rVV10, it missed over 50 measured formation enthalpies by 0.07 to 0.08 eV per atom and 147 volumes by 2.2% on average."}, "notes": ["DFT took every step of the relaxation. No distortion of lower symmetry was looked for, except any that an order of spins or orbitals brings, so the crystal may be unstable against one.", "The values with spin–orbit coupling rest on a further run, with no atom moved and the spins started along c. All the others leave it out. With Pa to Cm we haven't tested the coupling's effect on the formation energy against measurement, and it can differ much between functionals and between programs.", "The hull is built from a list of measured and predicted phases of these elements, in the same method. Most of those were relaxed by a learned potential and then loosely by DFT, which in a few left the potential's cell as it was.", "In our tests the cohesive energies of 22 transition metals missed by 0.4 eV per atom on average, and a compound carries its elements' errors in proportion.", "In our tests the cohesive energies of Th to Cm missed by up to 1 eV per atom.", "Without spin–orbit coupling, which lowers free atoms of Tl, Pb, Bi and Po, the cohesive energy is too high.", "The density takes Po's mass number as 209.", "The states at the Fermi level are averaged over about 0.1 eV.", "A label such as Po1 counts that element's sites, in the structure's order.", "Our list of phases has no other structure of this formula, so none was compared.", "Nearly all the compounds of Po from which the hull is built are copies of like elements' compounds, so a missing competing phase is likelier than usual.", "A partly filled 5f shell has several states in r²SCAN, and a calculation can end in one that is up to 0.1 eV per atom above the lowest, with another gap and another ranking of the magnetic orders. In our tests, r²SCAN's volumes for metals with moments on uranium ran from 4% too small to 7% too large.", "The moments on uranium are the spins alone, without the orbital moment, which opposes the spin and is usually as large or larger. The real moments on uranium, and their order, may be quite different, and in many such metals they vanish.", "r²SCAN+rVV10 can give a metal moments that are too large, or that the real one lacks, and can choose the wrong order."], "caution": "Some of these results are doubtful; see the notes after them.", "structure": {"cell": {"a": 4.294, "b": 14.075, "c": 10.761}, "sites": [["U", "4c", 0, 0.2496, 0.25], ["Sc", "4a", 0, 0, 0], ["Po", "4c", 0, 0.9216, 0.25], ["Po", "8f", 0, 0.3559, 0.5559]], "relaxed_in": "r²SCAN+rVV10", "before_relaxation": {"source": "a guess, made by putting other elements into another crystal's structure, with its cell estimated from like compounds, by learned potentials and a fit to DFT's volumes", "space_group": "Cmcm", "cell": {"a": 4.319, "b": 14.246, "c": 10.805}, "sites": [["U", "4c", 0, 0.2491, 0.25], ["Sc", "4a", 0, 0, 0], ["Po", "4c", 0, 0.9184, 0.25], ["Po", "8f", 0, 0.3571, 0.5571]]}}, "values": {"formation_energy_eV_per_atom": -0.927, "energy_above_hull_meV_per_atom": 0, "cohesive_energy_eV_per_atom": 4.44, "band_gap_eV": 0.0, "states_at_fermi_level_per_eV_per_atom": 0.1, "unenhanced_sommerfeld_coefficient_mJ_per_K2_per_mol_of_atoms": 0.23, "density_g_per_cm3": 9.29, "volume_Å3_per_atom": 32.52, "magnetic_order": "ferromagnetic", "kind_of_order_is_decided_in_this_method": false, "net_moment_μB_per_formula_unit": 2.99, "formation_energy_with_spin_orbit_eV_per_atom": -0.792, "band_gap_with_spin_orbit_eV": 0.0, "states_at_fermi_level_with_spin_orbit_per_eV_per_atom": 0.16, "dimensions_of_bonding": 3, "is_polar": false, "nearest_neighbours_Å": {"Sc–Po": 2.91, "U–Po": 3.24}, "neighbours": {"U": "8 Po (2 at 3.24, 4 at 3.34 and 2 at 3.62 Å)", "Sc": "6 Po (2 at 2.91 and 4 at 3.01 Å) [octahedron, angles 86 to 94°]", "Po1": "2 Sc at 2.91 Å (135° apart) and 2 U at 3.24 Å", "Po2": "2 Sc at 3.01 Å (91° apart) and 3 U (2 at 3.34 and 1 at 3.62 Å)"}, "shortest_distances_of_other_pairs_Å": {"Po–Po": 3.87}, "lowest_mixture_of_other_formulas": [{"formula": "U2Po3", "space_group": "Pnma", "share_of_atoms": 0.5, "formation_energy_eV_per_atom": -0.736, "structure_is_by_analogy": true}, {"formula": "Sc2Po3", "space_group": "P-1", "share_of_atoms": 0.5, "formation_energy_eV_per_atom": -1.115, "structure_is_by_analogy": true}], "energy_above_that_mixture_meV_per_atom": -1}, "notes_on_the_results": {"notes": ["Two compounds that might be among its lowest competing phases, U₁₁Po₂₀ (structure by analogy, space group P4, with 31 atoms in its primitive cell) and U₈ScPo₁₇ (structure by analogy, space group C2/m, with 26 atoms in its primitive cell), went uncalculated, so the energy above the hull may be too low.", "Another state ties with parallel spins, which are shown by convention.", "The formation energy is relative to α-U, hcp Sc (ferromagnetic in r²SCAN+rVV10, unlike the real metal; the moments lower that metal by about 40 meV per Sc atom) and simple cubic Po.", "The relaxed crystal is itself among the listed phases, one built by analogy with a form of ScUS₃.", "Polonium and uranium have no stable isotopes, so this crystal is radioactive.", "The magnetic order is undecided, since the lowest states are too close to rank with confidence.", "It has no gap, as the valence and conduction bands overlap, by at least 0.30 eV. DFT can miss strong correlation in the 5f bands of uranium, so the real states at the Fermi level may be quite different.", "With spin–orbit coupling it has no gap, as the valence and conduction bands, of both spins together, overlap by at least 0.34 eV. Without it there is none, as they overlap by at least 0.30 eV. The two overlaps come from different k-points, so a change in them needn't all be the coupling's."]}, "run_times": {"relaxation_and_ground_state": ["r²SCAN+rVV10 single point, 2 runs (10 atoms): 48 s (120 k-points, light settings) and 98 s (48 k-points, spin-polarised) on 4 vCPUs (Intel Xeon).", "r²SCAN+rVV10 single point, 16 runs (spin-polarised): from 20 s (10 atoms, 144 k-points, light settings) to 39 min (40 atoms, 32 k-points, light settings) on 16 vCPUs, summing to 54 min.", "r²SCAN+rVV10 relaxation (10 atoms, 108 k-points, spin-polarised, 11 steps): 3.9 min on 16 vCPUs (AMD EPYC).", "r²SCAN+rVV10 single point with band energies, 5 runs (10 atoms, 320 k-points, spin-polarised): from 49 s (bands at 16 k-points) to 2.0 min (bands at 140 k-points) on 16 vCPUs, summing to 6.3 min.", "r²SCAN+rVV10 single point with density of states (10 atoms, 81 k-points, 648-point k-mesh for the density of states, spin-polarised): 39 s on 16 vCPUs (AMD EPYC).", "r²SCAN+rVV10+SOC single point with density of states (10 atoms, 81 k-points, 648-point k-mesh for the density of states): 11 min on 16 vCPUs (Intel Xeon).", "r²SCAN+rVV10+SOC single point with band energies (10 atoms, 81 k-points, bands at 19 k-points): 7.4 min on 16 vCPUs (Intel Xeon).", "Together these used 22 vCPU-hours."]}}